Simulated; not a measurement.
{"formula": "YZnAsO", "space_group": "P4/nmm", "property": "surface energy and band edges", "of": {"face": "(1 0 2)", "termination": "ZnO, with As at 0.41 Å beneath it as cut"}, "method": {"name": "r²SCAN on a slab, with HSE06 for the band edges that are marked so", "program": "dft", "known_error": "In our tests on ten faces, ionisation energies were on average 0.4 eV off in HSE06 and 0.8 in r²SCAN, and up to 1.1 and 1.7 too low (MgO), and seven faces' affinities 0.3 and 0.4 eV off on average, and up to 0.9 and 1.2; the surface energy is untested."}, "notes": ["The band edges are the crystal's own, and leave out the face's states in the gap.", "The cut breaks 8.6 Y–As (3.29 Å), 4.3 Y–O (2.25 Å), 4.3 Zn–As (2.54 Å) and 4.3 Zn–Zn (2.78 Å) bonds per nm², for the two new faces together.", "The Zn–Zn pairs were taken for bonds by their distances alone. Here those atoms are at most weakly bonded to each other, so those pairs are better read as contacts.", "The slab is bare and stoichiometric. A learned potential (PET-OMat) chose its cut and starting positions, from which r²SCAN relaxed it, with its middle held. A reconstruction may have been missed.", "The remaining notes are on the crystal's structure and ground state.", "The gap in r²SCAN is typically 20 to 30% too narrow, by our tests."], "values": {"surface_energy_J_per_m2": 0.75, "ionisation_energy_eV": 4.2, "electron_affinity_eV": 2.59, "ionisation_energy_hse06_eV": 4.36, "electron_affinity_hse06_eV": 2.56, "gap_at_face_eV": 1.24, "filled_surface_states_above_valence_top_eV": 0.37, "tensile_surface_stress_averaged_over_directions_N_per_m": 1.4, "outer_atoms_move_out_from_slab_middle_A": {"Zn": -0.22, "O": -0.1}}, "structure": {"origin_choice": 2, "cell": {"a": 3.938, "c": 8.88}, "sites": [["Y", "2c", 0.25, 0.25, 0.3783], ["Zn", "2a", 0.75, 0.25, 0], ["As", "2c", 0.25, 0.25, 0.8197], ["O", "2b", 0.75, 0.25, 0.5]], "relaxed_in": "r²SCAN", "starting_structure": "a calculated one from the Materials Project", "slab": {"atoms": 48, "thickness_A": 17.7, "surface_cell": {"a": 3.94, "b": 11.87, "gamma": 90.0}}}, "ground_state": {"method": "r²SCAN", "program": "dft", "energy_above_hull_meV_per_atom": 0, "magnetic_order": "none"}, "run_times": {"this_property": ["The learned potential PET-OMat, first guess at the structure, which DFT may not use (8 atoms): 8 s on 4 vCPUs (AMD EPYC).", "The learned potential PET-OMat, screening and relaxations of candidate slabs, 3 runs (at most 128 atoms): from 30 s (1 face) to 3.7 min (12 faces) on 16 vCPUs (AMD EPYC), summing to 4.9 min.", "r²SCAN relaxation in a fixed cell, 9 runs (cell with vacuum): from 14 s (24 atoms, 10 k-points, 5 steps) to 60 s (48 atoms, 49 k-points, 4 steps) on 16 vCPUs (AMD EPYC), summing to 4.2 min.", "r²SCAN single point, 12 runs: from 7 s (8 atoms, 108 k-points) to 51 s (32 atoms, 12 k-points, cell with vacuum) on 4 vCPUs (AMD EPYC), summing to 5.8 min.", "r²SCAN single point, 7 runs: from 14 s (16 atoms, 800 k-points) to 73 s (48 atoms, 100 k-points, cell with vacuum) on 16 vCPUs (AMD EPYC), summing to 3.8 min.", "r²SCAN single point with band energies, 3 runs (bands at 21 k-points, cell with vacuum): from 32 s (40 atoms, 18 k-points) to 45 s (48 atoms, 12 k-points) on 16 vCPUs (AMD EPYC), summing to 1.9 min.", "r²SCAN single point with band energies (8 atoms, 64 k-points, bands at 1 k-point): 5 s on 4 vCPUs (AMD EPYC).", "HSE06 single point with band energies (8 atoms, 64 k-points, bands at 1 k-point): 16 s on 16 vCPUs (AMD EPYC).", "HSE06 single point, 4 runs (cell with vacuum): from 6.5 min (24 atoms, 8 k-points) to 20 min (32 atoms, 8 k-points) on 16 vCPUs (AMD EPYC), summing to 52 min.", "Together these used 18 vCPU-hours.", "These runs were for 5 cuts of its faces together."]}}